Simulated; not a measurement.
{"formula": "Ta5Cr4Ru", "space_group": "P4/mmm", "property": "Bader charges", "method": {"name": "r²SCAN, with Bader's analysis of the density", "program": "our DFT code", "known_error": "In our tests on over 100 crystals, our DFT code's and VASP's mean charges of an element differed by 0.01 e in the median, and by about 0.3 e at most, in perchlorates, where our DFT code's match a calculation with all the electrons."}, "notes": ["Sites are numbered by element in the order of the structure's list, and are given only where an element's atoms differ by 0.05 e or more.", "A Bader charge is not an oxidation state: in a salt it's usually smaller, and in an alloy it also counts how the atoms share the space.", "Our own script averages the atoms' charges, and gives any maximum of the density on a bond between two like atoms of a non-metal or metalloid to those atoms.", "Electrons between the atoms, as in an electride, count as an atom's unless the density has a maximum there.", "The values leave out spin–orbit coupling.", "The remaining notes are on the crystal's structure and ground state.", "r²SCAN puts the magnetic metals Cr, Fe and Co too low in energy beside many of their compounds, so one that has been made can seem unstable, most of all where that element is among its competing phases.", "r²SCAN can give a metal moments that are too large, or that the real one lacks, and can choose the wrong order."], "caution": "The crystal's structure or ground state is in some doubt; see the notes after the results.", "values": {"mean_charges_e": {"Ta": 0.49, "Cr": -0.29, "Ru": -1.28}, "charges_of_unlike_sites_e": {"Ta1": 0.3, "Ta2": 0.35, "Ta3": 0.73}, "mean_basin_volumes_Å3": {"Ta": 15.6, "Cr": 13.3, "Ru": 18.3}}, "structure": {"cell": {"a": 3.095, "c": 15.612}, "sites": [["Ta", "1a", 0, 0, 0], ["Ta", "2g", 0, 0, 0.1998], ["Ta", "2g", 0, 0, 0.3952], ["Cr", "2h", 0.5, 0.5, 0.1002], ["Cr", "2h", 0.5, 0.5, 0.2992], ["Ru", "1d", 0.5, 0.5, 0.5]], "relaxed_in": "r²SCAN", "starting_structure": "a calculated one from the Alexandria database"}, "ground_state": {"method": "r²SCAN", "program": "our DFT code", "energy_above_hull_meV_per_atom": 69, "magnetic_order": "antiferromagnetic", "kind_of_order_is_decided_in_this_method": false}, "notes_on_the_results": {"notes": ["The remaining notes are on the crystal's structure and ground state.", "The magnetic order is undecided, since the lowest states are too close to rank with confidence."]}, "run_times": {"this_property": ["Our DFT code, r²SCAN single point with Bader charges (10 atoms, 576 k-points, spin-polarised): 3.3 min on 4 vCPUs (AMD EPYC)."]}}